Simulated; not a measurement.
{"material": "amorphous Al₀.₆Nb₀.₄O₁.₉ on GaN", "family": "amorphous insulators on GaN and silicon carbide", "design": {"channel": "GaN", "host": "Al", "guest": "Nb", "share": 0.4, "nitrogen": 0}, "what": "one cell of amorphous Al₀.₆Nb₀.₄O₁.₉", "formula": "Al23Nb15O72", "method": "Quenched from the melt with the learned potential PET-MAD, which also gave the vibrations, and relaxed with its cell in r²SCAN (our DFT code). The gap with vibrations is from one snapshot, so its difference from the gap at rest is noisy. A gap is at Γ. It passes over one filled level for every 20 anions, and up to as many empty ones that are spread over fewer than ten atoms. Our DFT code is version 0.2.0, and VASP is version 6.6.1, in our patched build r10. PET-MAD gives forces in two ways, as the gradient of its energy and by a quicker direct prediction, which needn't agree with it. This cell was quenched with the gradient, and the glasses in the method's own check against measurements with the direct forces. The optical permittivity is from r²SCAN in VASP.", "check_against_measurements": {"summary": "Barriers for holes were compared with 18 photoemission values from three groups, mostly of simple oxides on GaN. A change of insulator within one group's values was 0.63 eV off, against 1.03 eV for predicting no change, but among the metal oxides alone it was hardly better than predicting no change. Barriers for electrons failed the same check (1.6 eV off, no better than no change), and oxynitrides, the interface's own dipole and the other properties are unchecked.", "properties": {"barrier for holes": {"bar": "missed, with an error in a change of 0.63 eV, where 0.5 was allowed and predicting no change gives 1.03", "least_change_taken_as_resolved": "0.65 eV"}}, "failed": {"barrier for electrons": "an error in a change of 1.63 eV, against a bar of 0.50 and 1.60 for predicting no change"}}, "known_limit": "Against 12 measured cases on GaN and SiC, ten of this method's conduction edges were within about 0.8 eV, as often high as low. MgO's was about 3 eV too low, and that of an oxide of Al and Ti 1.5 eV too high. So a change in the barrier for electrons between insulators was no better than predicting none.", "caveats": ["By our own rule, a cell is partly crystallised if its cations' strongest Bragg peak is over half a perfect crystal's. Glassy ones have 0.15 to 0.4 of it, and some lie between.", "The hybrid's gaps of these glasses can miss those of real films by about 2 eV either way. Silica's is 9.9 eV against a measured 8.9 (Afanas'ev and Stesmans, 2000), and MgO's barriers on GaN are 2.3 eV for holes and 0.1 for electrons, against a measured 1.2 and 2.8 (Supardan and colleagues, 2019)."], "quench_ps": 14.4, "partly_crystallised": false, "density_g_cm3": 3.616, "optical_permittivity_zz": 3.42, "gap_ev": {"r2scan": 3.794, "hse06": 4.872, "dielectric_dependent_pbe0": 6.036, "dielectric_dependent_pbe0_with_vibrations": 5.929}, "cations": {"Al": {"anions_around": 4.391, "median_bond_angstrom": 1.785}, "Nb": {"anions_around": 5.8, "median_bond_angstrom": 2.009}}, "largest_force_left_ev_angstrom": 0.04, "structure_from_learned_potential": {"lattice_angstrom": [[11.359, 0.0, 0.0], [0.0, 11.359, 0.0], [0.0, 0.0, 11.359]], "sites_fractional": [["Nb", 0.907, 0.6487, 0.6765], ["O", 0.7024, 0.5461, 0.1812], ["O", 0.7056, 0.1633, 0.7476], ["Nb", 0.5233, 0.6239, 0.4549], ["Al", 0.0638, 0.0407, 0.6329], ["Nb", 0.2455, 0.8309, 0.6103], ["O", 0.1395, 0.7794, 0.0166], ["Al", 0.5421, 0.3243, 0.8645], ["Al", 0.4469, 0.5679, 0.9212], ["O", 0.7779, 0.3526, 0.3541], ["Al", 0.0205, 0.606, 0.4073], ["O", 0.1354, 0.6918, 0.3487], ["O", 0.8973, 0.5805, 0.3087], ["Al", 0.6081, 0.7371, 0.9817], ["Al", 0.5316, 0.5534, 0.2005], ["Al", 0.819, 0.461, 0.2537], ["O", 0.6138, 0.3536, 0.0277], ["O", 0.2567, 0.0032, 0.0011], ["Al", 0.3806, 0.78, 0.8717], ["O", 0.9515, 0.4974, 0.6884], ["O", 0.7359, 0.633, 0.9591], ["O", 0.1248, 0.1449, 0.5326], ["O", 0.1275, 0.3313, 0.6835], ["Nb", 0.9315, 0.9998, 0.2654], ["O", 0.9365, 0.2486, 0.7542], ["O", 0.8591, 0.408, 0.1158], ["Al", 0.0853, 0.2412, 0.8069], ["O", 0.4349, 0.4285, 0.1809], ["O", 0.6701, 0.7071, 0.3807], ["O", 0.3881, 0.0607, 0.8253], ["O", 0.448, 0.0992, 0.1381], ["O", 0.9335, 0.1607, 0.3006], ["O", 0.5386, 0.7321, 0.5762], ["O", 0.6249, 0.0246, 0.9904], ["Nb", 0.7833, 0.9429, 0.9961], ["Nb", 0.7363, 0.4787, 0.9892], ["O", 0.8635, 0.0454, 0.904], ["O", 0.9781, 0.7315, 0.7984], ["O", 0.0318, 0.5947, 0.0078], ["O", 0.5117, 0.6878, 0.8366], ["Al", 0.2415, 0.5507, 0.5337], ["O", 0.1119, 0.492, 0.4722], ["O", 0.2158, 0.6692, 0.6231], ["O", 0.5365, 0.5023, 0.5902], ["Nb", 0.6272, 0.8117, 0.7089], ["Nb", 0.4265, 0.0906, 0.6538], ["O", 0.0724, 0.9684, 0.1881], ["O", 0.5157, 0.9161, 0.7241], ["O", 0.5744, 0.4893, 0.3526], ["O", 0.8801, 0.8171, 0.263], ["Al", 0.9055, 0.3551, 0.6453], ["O", 0.7706, 0.1567, 0.5058], ["O", 0.0382, 0.2823, 0.9535], ["Al", 0.4453, 0.3526, 0.5894], ["O", 0.873, 0.4446, 0.9086], ["O", 0.7339, 0.8897, 0.6145], ["Nb", 0.4894, 0.2707, 0.1232], ["O", 0.3062, 0.4219, 0.5801], ["O", 0.9118, 0.0379, 0.6579], ["O", 0.4659, 0.6744, 0.2799], ["O", 0.8958, 0.826, 0.0114], ["O", 0.2348, 0.234, 0.8667], ["O", 0.3041, 0.2849, 0.1007], ["Al", 0.0024, 0.7382, 0.9513], ["O", 0.7376, 0.6314, 0.686], ["O", 0.4792, 0.2095, 0.9546], ["O", 0.5138, 0.2839, 0.7156], ["O", 0.5855, 0.253, 0.2502], ["O", 0.357, 0.5946, 0.4403], ["Al", 0.8464, 0.1243, 0.7728], ["Al", 0.6572, 0.221, 0.6117], ["Al", 0.8703, 0.2393, 0.4163], ["Nb", 0.4654, 0.0303, 0.9904], ["O", 0.4642, 0.856, 0.9801], ["O", 0.2849, 0.8387, 0.1945], ["Al", 0.2396, 0.0769, 0.8685], ["Nb", 0.2931, 0.7275, 0.3107], ["O", 0.3285, 0.9838, 0.5883], ["Al", 0.289, 0.3438, 0.9531], ["O", 0.8115, 0.0096, 0.1479], ["Al", 0.1841, 0.9066, 0.0987], ["O", 0.6901, 0.835, 0.8767], ["O", 0.5285, 0.605, 0.0475], ["O", 0.3414, 0.2187, 0.5787], ["Al", 0.621, 0.3424, 0.37], ["O", 0.9512, 0.6826, 0.5259], ["O", 0.1002, 0.8959, 0.5981], ["Al", 0.8108, 0.007, 0.5435], ["O", 0.312, 0.8155, 0.4469], ["O", 0.6783, 0.7888, 0.1209], ["O", 0.7501, 0.3711, 0.6287], ["O", 0.4132, 0.42, 0.8976], ["O", 0.2458, 0.341, 0.3517], ["O", 0.3147, 0.6505, 0.935], ["O", 0.5635, 0.0874, 0.5775], ["Nb", 0.0081, 0.4209, 0.0238], ["O", 0.8973, 0.9664, 0.4243], ["O", 0.1153, 0.0825, 0.7752], ["O", 0.9699, 0.3126, 0.5091], ["Al", 0.1947, 0.6214, 0.0325], ["Nb", 0.2422, 0.4085, 0.2079], ["Al", 0.6639, 0.4895, 0.6833], ["O", 0.6364, 0.4519, 0.8345], ["O", 0.2491, 0.5818, 0.1808], ["O", 0.1927, 0.4574, 0.9959], ["Nb", 0.1685, 0.3023, 0.5319], ["O", 0.0777, 0.397, 0.1835], ["O", 0.563, 0.2957, 0.4993], ["O", 0.2852, 0.8425, 0.7723], ["Nb", 0.7617, 0.7163, 0.2471]]}, "structure_after_r2scan": {"lattice_angstrom": [[11.282, 0.015, -0.008], [0.015, 11.512, 0.193], [-0.008, 0.193, 11.197]], "sites_fractional": [["Nb", 0.9082, 0.6476, 0.6737], ["O", 0.7016, 0.544, 0.1798], ["O", 0.7061, 0.1594, 0.753], ["Nb", 0.5234, 0.6223, 0.4543], ["Al", 0.065, 0.0418, 0.6327], ["Nb", 0.2441, 0.8309, 0.6051], ["O", 0.1396, 0.7787, 0.0148], ["Al", 0.5433, 0.3268, 0.87], ["Al", 0.4495, 0.5661, 0.9157], ["O", 0.7779, 0.3549, 0.3556], ["Al", 0.0217, 0.6092, 0.404], ["O", 0.1339, 0.6948, 0.3397], ["O", 0.8987, 0.5833, 0.3035], ["Al", 0.6084, 0.7358, 0.9801], ["Al", 0.5309, 0.55, 0.2001], ["Al", 0.8205, 0.4638, 0.2545], ["O", 0.6136, 0.3507, 0.0286], ["O", 0.2568, 0.0032, 0.0031], ["Al", 0.3819, 0.781, 0.8701], ["O", 0.9526, 0.4974, 0.6858], ["O", 0.7385, 0.6337, 0.9586], ["O", 0.1243, 0.1488, 0.5326], ["O", 0.1253, 0.3342, 0.6842], ["Nb", 0.9297, 0.0039, 0.2652], ["O", 0.9352, 0.2472, 0.7555], ["O", 0.8599, 0.4097, 0.1177], ["Al", 0.085, 0.241, 0.8078], ["O", 0.4352, 0.425, 0.1801], ["O", 0.672, 0.6995, 0.3796], ["O", 0.3897, 0.0602, 0.8252], ["O", 0.4488, 0.0954, 0.1433], ["O", 0.9315, 0.1635, 0.2955], ["O", 0.538, 0.7304, 0.5741], ["O", 0.6242, 0.0196, 0.9904], ["Nb", 0.7828, 0.9361, 0.9982], ["Nb", 0.7351, 0.4811, 0.9926], ["O", 0.8687, 0.0372, 0.9063], ["O", 0.9748, 0.7311, 0.7965], ["O", 0.0335, 0.5944, 0.0058], ["O", 0.5135, 0.6908, 0.8335], ["Al", 0.2403, 0.5513, 0.5391], ["O", 0.1121, 0.4962, 0.4721], ["O", 0.2123, 0.6704, 0.6231], ["O", 0.5365, 0.5024, 0.5905], ["Nb", 0.6251, 0.8101, 0.7053], ["Nb", 0.4244, 0.0841, 0.6499], ["O", 0.0697, 0.9664, 0.1867], ["O", 0.5112, 0.9122, 0.7189], ["O", 0.5718, 0.4878, 0.3534], ["O", 0.8744, 0.822, 0.2727], ["Al", 0.908, 0.3568, 0.6445], ["O", 0.771, 0.1609, 0.508], ["O", 0.039, 0.2862, 0.9536], ["Al", 0.445, 0.3523, 0.5937], ["O", 0.8722, 0.4477, 0.9076], ["O", 0.733, 0.8911, 0.6121], ["Nb", 0.4877, 0.2657, 0.1268], ["O", 0.3061, 0.4219, 0.5845], ["O", 0.9123, 0.0387, 0.6607], ["O", 0.4662, 0.6711, 0.2757], ["O", 0.8943, 0.8175, 0.0195], ["O", 0.2357, 0.2337, 0.8688], ["O", 0.3024, 0.2837, 0.1049], ["Al", 0.001, 0.7378, 0.9505], ["O", 0.7385, 0.63, 0.6821], ["O", 0.4789, 0.2077, 0.9579], ["O", 0.5212, 0.2886, 0.7199], ["O", 0.5852, 0.251, 0.2559], ["O", 0.3555, 0.5951, 0.4422], ["Al", 0.8483, 0.1221, 0.7756], ["Al", 0.6561, 0.2242, 0.618], ["Al", 0.8719, 0.2398, 0.4141], ["Nb", 0.4647, 0.0278, 0.9946], ["O", 0.4637, 0.8543, 0.9796], ["O", 0.2893, 0.8392, 0.1897], ["Al", 0.2412, 0.0798, 0.8694], ["Nb", 0.2938, 0.7262, 0.3078], ["O", 0.3281, 0.9831, 0.5777], ["Al", 0.287, 0.3433, 0.9536], ["O", 0.8071, 0.0072, 0.1491], ["Al", 0.1807, 0.9036, 0.0978], ["O", 0.6907, 0.8352, 0.8741], ["O", 0.5299, 0.6012, 0.0442], ["O", 0.3413, 0.2196, 0.5858], ["Al", 0.6208, 0.3434, 0.3712], ["O", 0.9514, 0.6848, 0.5202], ["O", 0.0997, 0.9001, 0.5948], ["Al", 0.8097, 0.0115, 0.5459], ["O", 0.314, 0.8134, 0.443], ["O", 0.6771, 0.7888, 0.118], ["O", 0.751, 0.3727, 0.632], ["O", 0.4117, 0.4201, 0.8977], ["O", 0.2479, 0.3426, 0.3579], ["O", 0.3168, 0.6491, 0.9308], ["O", 0.5654, 0.0904, 0.5799], ["Nb", 0.0085, 0.4223, 0.0224], ["O", 0.8986, 0.9726, 0.4274], ["O", 0.1163, 0.0847, 0.7759], ["O", 0.9706, 0.3155, 0.5057], ["Al", 0.1958, 0.6208, 0.0291], ["Nb", 0.2432, 0.4093, 0.2085], ["Al", 0.6655, 0.4898, 0.6837], ["O", 0.6318, 0.4594, 0.8373], ["O", 0.2502, 0.5796, 0.1793], ["O", 0.1932, 0.4574, 0.9955], ["Nb", 0.1681, 0.3044, 0.5312], ["O", 0.0778, 0.3971, 0.186], ["O", 0.5611, 0.2976, 0.5025], ["O", 0.2847, 0.8422, 0.7681], ["Nb", 0.7659, 0.7163, 0.2462]]}, "run_times": ["r²SCAN and HSE06 on the channel's crystal in our DFT code (4 atoms): 11 s on 16 vCPUs (Intel Xeon).", "melt and quench of the insulator on the channel with PET-MAD, 10 runs (293 atoms): 751 to 2,015 s each on 16 vCPUs (AMD EPYC, Intel Xeon).", "r²SCAN relaxation of the stack in our DFT code, 10 runs (383 atoms): 513 to 1,626 s each on 16 vCPUs (Intel Xeon).", "melt, quench and vibrations of the glass with PET-MAD, on its energy's gradient, 6 runs (110 atoms): 4,054 to 4,277 s each on 4 vCPUs (AMD EPYC).", "r²SCAN relaxation of the glass in our DFT code, 6 runs (110 atoms): 140 to 361 s each on 16 vCPUs (AMD EPYC, Intel Xeon).", "levels of the glass in our DFT code, once with HSE06 and twice with dielectric-dependent PBE0, 6 runs (110 atoms): 184 to 586 s each on 16 vCPUs (AMD EPYC, Intel Xeon)."]}